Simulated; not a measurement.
{"formula": "Sc2CrVO6", "space_group": "R3", "property": "electric field gradients and quadrupole couplings", "method": {"name": "r²SCAN+U (U = 1 eV on Cr and 1 eV on V)", "program": "dft", "known_error": "In our tests on 74 crystals, none a known magnet or with a U, 83 quadrupole couplings lay typically 10% from the measured ones, but small ones can be far off, and in four salts with nearly degenerate d orbitals Fe's Mössbauer splittings were mostly 1.6 to 3 times too large."}, "notes": ["The gradients are for atoms at rest. Vzz is the tensor's principal value of largest size. A coupling is the size of eQVzz/h, for the isotope's tabulated quadrupole moment Q (Stone, IAEA, INDC(NDS)-0833, 2021). A site's number counts its element's sites in the structure's order.", "The gradients are those of the magnetic state, whose order, uneven filling of the orbitals or slight distortion can give a site a gradient or an asymmetry that the structure's symmetry forbids. Where it makes a site's atoms differ, the largest is given. An NQR line leaves out the hyperfine field of that order, which would split it.", "The remaining notes are on the crystal's structure and ground state.", "In our tests on oxides, the gap in r²SCAN with a U missed measured ones by 0.5 eV on average, and was about as often too wide as too narrow.", "r²SCAN+U can choose the wrong magnetic order, or give one to a crystal that really has none."], "caution": "The crystal's structure or ground state is in some doubt; see the notes after the results.", "values": {"sites": {"Sc1": {"Vzz_1e21_V_per_m2": 3.05, "asymmetry": 0.0, "isotope": "45Sc", "quadrupole_coupling_size_MHz": 16.2, "highest_NQR_line_MHz": 3.48}, "Sc2": {"Vzz_1e21_V_per_m2": 2.71, "asymmetry": 0.0, "isotope": "45Sc", "quadrupole_coupling_size_MHz": 14.4, "highest_NQR_line_MHz": 3.09}, "Cr": {"Vzz_1e21_V_per_m2": -0.037, "asymmetry": 0.0, "isotope": "53Cr", "quadrupole_coupling_size_MHz": 0.135, "highest_NQR_line_MHz": 0.067}, "V": {"Vzz_1e21_V_per_m2": 8.06, "asymmetry": 0.0, "Vzz_axis": "along c", "isotope": "51V", "quadrupole_coupling_size_MHz": 10.1, "highest_NQR_line_MHz": 2.17}, "O1": {"Vzz_1e21_V_per_m2": 4.06, "asymmetry": 0.44, "isotope": "17O", "quadrupole_coupling_size_MHz": 2.51, "highest_NQR_line_MHz": 0.728}, "O2": {"Vzz_1e21_V_per_m2": 4.01, "asymmetry": 0.36, "isotope": "17O", "quadrupole_coupling_size_MHz": 2.48, "highest_NQR_line_MHz": 0.726}}}, "structure": {"cell": {"a": 5.179, "c": 13.837}, "sites": [["Sc", "3a", 0, 0, 0], ["Sc", "3a", 0, 0, 0.4996], ["Cr", "3a", 0, 0, 0.7069], ["V", "3a", 0, 0, 0.2096], ["O", "9b", 0.0454, 0.6912, 0.7779], ["O", "9b", 0.0473, 0.3572, 0.2791]], "relaxed_in": "r²SCAN+U (U = 1 eV on Cr and 1 eV on V)", "starting_structure": "a calculated one from the Alexandria database"}, "ground_state": {"method": "r²SCAN+U", "program": "dft", "energy_above_hull_meV_per_atom": 36, "magnetic_order": "antiferromagnetic"}, "notes_on_the_results": {"notes": ["By Löwdin's projections, V's d orbitals hold 3.27 electrons, and dxy + dx²−y² − (dxz + dyz)/2 − dz² is +0.52, with z along the axis of Vzz. These counts move charge from anions to cations, so they compare only between sites with like neighbours, and to about 0.03 electron. A positive imbalance makes Vzz more positive, but uneven p orbitals, which aren't counted, often outweigh it.", "The remaining notes are on the crystal's structure and ground state.", "The electrons with a U may settle in several states, and this is the lowest that a search found in this cell."]}, "run_times": {"this_property": ["r²SCAN+U single point with electric field gradients (20 atoms, 196 k-points, spin-polarised): 53 s on 16 vCPUs (AMD EPYC).", "r²SCAN+U single point (20 atoms, 196 k-points, spin-polarised): 35 s on 16 vCPUs (AMD EPYC).", "Together these used 23 vCPU-minutes."]}}